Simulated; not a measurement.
{"step": "SiHOC(CF3)(CHC(CF3)(O))* → SiOC(CF3)(CHC(CF3)(O))* + H*", "face": "Ru(0001)", "about": "Part of a network of reactions for the thermal atomic layer deposition of Ru on itself. The slab was cut from the crystal at rev-vdW-DF2's lattice (a = 2.711, c = 4.276 Å), and is 6.4 Å thick, with its lowest 50% of atoms held. In rev-vdW-DF2's tests of this slab with Cl, CO and an adatom, a finer k-mesh than the energies' moved an energy of adsorption by up to 0.01 eV (0.5%), a wider cell (where the site was the same) by 0.01 eV (0.6%), and more held layers by 0.07 eV (3.3%), where the percentages are of those energies' mean size.", "method": "Plane-wave PAW DFT in our DFT code. rev-vdW-DF2 made the structures and vibrations, from starts that learned potentials proposed, and r²SCAN+rVV10, optB88-vdW and RPBE are single points on those structures. optB88-vdW is close kin to rev-vdW-DF2, so their agreement shows little, and RPBE has no dispersion, so it binds large fragments too weakly. A star marks what is adsorbed. Each fragment is alone in its cell on a clean face, where a film that grows is crowded and rough. Energies are electronic, with no zero-point energy unless they say so. The slab is Ru100, with its lowest 50 atoms held, in a cell of 1.59 nm² by 25 Å, with a dipole correction. Its k-mesh is 2×2 shifted for structures and 3×3 shifted for energies, which are extrapolated from a Gaussian smearing of 0.2 eV. Each energy had a search for lower electronic states. rev-vdW-DF2's also tested for a magnet, and the other methods have spin only where it found one. Wavenumbers are with the slab held still, so by the reduced mass the stretch of a bond to one of its atoms is too low, by up to about half where that atom is much the lighter. Reactants and products are each at their lowest found, and apart, from runs that aren't among those timed here. Atoms count as bonded within 1.22 times the sum of their covalent radii plus 0.1 Å, and hollows of different stacking aren't told apart.", "search": "The learned potential PET-MAD began 18 scans and 40 guesses with the bonds half made, and refined the lowest, which it also tried at 24 other places. Another learned potential climbed from 32 copies of the lowest tops. DFT tried 3 of the lowest paths, and a lower one may exist. Moves between sites and conformers are taken to be faster than the step. One calculator jumped between all these structures, which is the likely cause of any warning on its trajectory's energy.", "known_errors": ["Against 15 barriers of small molecules on Ru, Rh, Ir and NiAl, derived from measurements (three are those of functionals that match molecular beams, one of them RPBE), the mean absolute error was 0.41 eV (46% of the mean size) in rev-vdW-DF2, 0.50 (55%) in r²SCAN+rVV10, 0.35 (39%) in optB88-vdW and 0.16 (18%) in RPBE. On average rev-vdW-DF2 put the 7 from the gas 0.56 eV (77%) too low, the 5 splittings on the surface 0.29 eV (31%) too low and the 3 recombinations 0.28 eV (22%) too high. In rev-vdW-DF2, 29 differences between them of over 0.2 eV (0.87 on average) were 58% off, and 86% had the right sign. So rev-vdW-DF2 missed our pass mark (0.2 eV and 25%, with differences under 50% off and 85% right in sign). RPBE met it. Trends between faces are barely tested. No measured case had a halogen, a precursor or a large ligand, or was on Mo or a silicide.", "A random 162 steps were searched again on PET-MAD alone, about three times as hard and from another seed. In rev-vdW-DF2 its top was over 0.1 eV lower (about 14% of a typical barrier) in 24, and that much higher in 11. Only 10 of the lower ones were converged saddles that lead to the products, and those were at most 0.5 eV lower.", "As a test of the program alone, VASP made r²SCAN+rVV10 single points on the same structures for 1099 steps of smaller fragments without spin. Its barriers differed from our DFT code's by a mean 0.004 eV (0.6% of their mean size), and by at most 0.03."], "outcome": "The top is a saddle that was converged on DFT's forces, with a negative curvature along its mode. DFT relaxations from its two sides gave the structures before and after it. Those could stop at 0.05 eV/Å, so either may be a shelf and no true minimum.", "top_above_the_reactants_eV": {"rev-vdW-DF2": 0.09, "r²SCAN+rVV10": 0.04, "optB88-vdW": 0.17, "RPBE": 0.12, "range": "0.13 eV, 124% of their mean size (0.13 eV without RPBE)"}, "reaction_energy_eV": {"rev-vdW-DF2": -0.33, "r²SCAN+rVV10": -0.37, "optB88-vdW": -0.25, "RPBE": -0.25, "range": "0.12 eV, 40% of their mean size (0.12 eV without RPBE)", "signs": "agree"}, "rates": {"about": "By transition-state theory, at kT/h over the highest in free energy of the top and the two sides, with no tunnelling, diffusion or count of equivalent paths. Where two fragments meet, a constant is per site, and is to be multiplied by both coverages. The adsorbate's atoms vibrate harmonically on a rigid slab, with imaginary modes and those under 50 cm⁻¹ raised to that, which understates the entropy of what is loosely bound.", "°C": [200, 300, 400], "forward": {"rev-vdW-DF2_zero_point_change_to_the_top_eV": -0.08, "rev-vdW-DF2_prefactor_over_the_top_at_300_°C_per_s": "6.9e+12", "log10_rate_constant_per_s": {"rev-vdW-DF2": [12.6, 12.7, 12.8], "r²SCAN+rVV10": [13.0, 13.1, 13.1], "optB88-vdW": [11.8, 12.1, 12.2], "RPBE": [12.3, 12.5, 12.6], "range": [1.2, 1.0, 0.9], "range_without_RPBE": [1.2, 1.0, 0.9]}}, "backward": {"rev-vdW-DF2_zero_point_change_to_the_top_eV": -0.03, "rev-vdW-DF2_prefactor_over_the_top_at_300_°C_per_s": "1.3e+13", "log10_rate_constant_per_s": {"rev-vdW-DF2": [8.9, 9.7, 10.2], "r²SCAN+rVV10": [8.8, 9.7, 10.3], "optB88-vdW": [9.0, 9.8, 10.3], "RPBE": [9.5, 10.2, 10.7], "range": [0.7, 0.5, 0.5], "range_without_RPBE": [0.2, 0.1, 0.1]}}}, "in_rev-vdW-DF2": {"apart": {"SiHOC(CF3)(CHC(CF3)(O))*": "O to 2 Ru; C to 1 Ru (×2); C to 2 Ru; Si to 3 Ru", "H*": "H to 3 Ru", "SiOC(CF3)(CHC(CF3)(O))*": "O to 2 Ru; C to 1 Ru (×2); C to 2 Ru; Si to 3 Ru"}, "along_the_path": {"before": {"eV_against_the_top_on_the_structures_mesh": -0.07, "parting_Si7–H8_Å": 1.69, "bonded": "O to 2 Ru; C to 1 Ru (×2); C to 2 Ru; Si to 3 Ru; H to 1 Ru"}, "top": {"eV_against_the_top_on_the_structures_mesh": 0.0, "parting_Si7–H8_Å": 2.13, "bonded": "O to 2 Ru; C to 1 Ru (×2); C to 2 Ru; Si to 3 Ru; H to 1 Ru"}, "after": {"eV_against_the_top_on_the_structures_mesh": -0.41, "parting_Si7–H8_Å": 3.37, "bonded": "O to 2 Ru; C to 1 Ru (×2); C to 2 Ru; Si to 3 Ru; H to 3 Ru"}}, "at_the_top": {"bonds_to_the_slab_Å": {"O1–Ru(s)": [2.21, 2.22], "C2–Ru(s)": [2.12], "C3–Ru(s)": [2.47, 2.48], "C5–Ru(s)": [2.21], "Si7–Ru(s)": [2.26, 2.35, 2.38], "H8–Ru(s)": [1.68]}, "own_bonds_Å": {"O1–C2": 1.39, "C2–C3": 1.46, "C3–C5": 1.46, "C5–O6": 1.45, "O6–Si7": 1.67, "C5–C9": 1.53, "C9–F10": 1.35, "C9–F11": 1.36, "C9–F12": 1.36, "C2–C13": 1.52, "C13–F14": 1.38, "C13–F15": 1.35, "C13–F16": 1.35}, "bader_charge_e": -0.45, "bader_charges_e": {"O1": -0.96, "C2": 0.44, "C3": -0.11, "C5": 0.34, "O6": -1.26, "Si7": 1.52, "C9": 1.74, "F10": -0.61, "F11": -0.64, "F12": -0.65, "C13": 1.72, "F14": -0.64, "F15": -0.64, "F16": -0.61}, "work_function_eV": {"clean": 5.29, "with_it": 5.44}, "d_band_centre_of_the_bonded_atoms_when_clean_eV": -1.46, "largest_move_of_a_slab_atom_Å": 0.19, "wavenumbers_cm-1": "462i 42 56 60 64 71 84 119 151 185 212 223 228 249 257 299 303 331 345 363 377 419 449 478 511 542 550 599 617 675 717 728 757 839 864 917 964 1027 1065 1069 1094 1130 1166 1204 1212 1369 1710 3051", "structure_Å": "O1 0.00 0.00 1.79; C2 1.20 0.66 2.02; C3 2.45 -0.08 2.15; H4 3.28 0.52 2.52; C5 2.58 -1.52 2.34; O6 1.43 -2.20 2.88; Si7 0.64 -2.98 1.63; H8 -1.31 -3.80 1.81; C9 3.76 -1.95 3.21; F10 3.50 -1.75 4.52; F11 4.04 -3.27 3.06; F12 4.90 -1.25 2.93; C13 1.04 1.82 3.00; F14 0.13 2.76 2.56; F15 2.20 2.48 3.21; F16 0.58 1.39 4.20; Ru(s) 0.33 -1.26 0.01; Ru(s) -0.96 0.93 0.02; Ru(s) 1.79 0.98 0.01; Ru(s) 3.06 -1.44 0.18; Ru(s) -1.01 -3.77 0.16; Ru(s) 1.89 -3.88 -0.03"}}, "notes": ["Whatever has over nine atoms other than H is in a wider cell than the rest. Each energy is taken against its own cell's clean slab."], "run_times": ["a search for a fragment's poses with the learned potential PET-MAD (116 atoms): 1,621 s on 16 vCPUs (Intel Xeon).", "a search for a step's saddles with the learned potential PET-MAD (116 atoms): 1,338 s on 16 vCPUs (AMD EPYC).", "rev-vdW-DF2 search for a saddle and its ends in our DFT code, with the learned potential PET-MAD choosing the steps (116 atoms): 1,402 s on 16 vCPUs (AMD EPYC).", "rev-vdW-DF2 relaxation of a slab in our DFT code (100 atoms): 82 s on 16 vCPUs (AMD EPYC).", "rev-vdW-DF2 single point on a slab in our DFT code, with a search for lower electronic states, 2 runs (100 atoms): 47 to 779 s each on 16 vCPUs (AMD EPYC).", "r²SCAN+rVV10 single point on a slab in our DFT code, with a search for lower electronic states, 2 runs (100 to 116 atoms): 266 to 607 s each on 16 vCPUs (AMD EPYC, Intel Xeon).", "optB88-vdW single point on a slab in our DFT code, with a search for lower electronic states, 2 runs (100 to 116 atoms): 78 to 155 s each on 16 vCPUs (AMD EPYC, Intel Xeon).", "RPBE single point on a slab in our DFT code, with a search for lower electronic states, 2 runs (100 to 116 atoms): 54 to 101 s each on 16 vCPUs (AMD EPYC).", "searches for saddles and their ends with a learned potential, and not DFT (116 atoms): 15 s on one shared H100.", "a run of our DFT code that needed more memory (116 atoms): 831 s on 16 vCPUs (AMD EPYC).", "rev-vdW-DF2 single point on a slab in our DFT code, with a search for lower electronic states (116 atoms): 461 s on 32 vCPUs (Intel Xeon).", "rev-vdW-DF2 force constants of an adsorbate by finite differences in our DFT code, 3 runs (116 atoms): 1,142 to 2,015 s each on 16 vCPUs (AMD EPYC, Intel Xeon)."]}